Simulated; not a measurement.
{"formula": "GeTeSe", "space_group": "P1", "property": "orbital make-up of the electronic states", "method": {"name": "r²SCAN+rVV10, with Löwdin's projections of the states", "program": "our DFT code", "known_error": "In our tests on 61 crystals, our DFT code and VASP agreed within 0.05 eV on a centre and 1 point on a share nine times in ten, but another choice of orbitals often changes a share by 10 to 60% of itself, and typically moves a centre by 0.1 eV, or by 0.3 for an early metal's d and 0.7 for a metal's p."}, "notes": ["Our DFT code projects the states on free atoms' orbitals, made orthogonal by Löwdin's method, and our own script averages over energy, so counts and shares are approximate.", "A shell's centre is the mean energy of the middle 80% of its filled states, over all its element's atoms, and its marks are the means around their 10% and 90% points. Its count includes its share of the bonds, so a formally empty shell has one too.", "Energies are from the valence-band top, and states are counted down to −17 eV. A shell may have gaps between its marks, so its centre is a mean and needn't be a level. Weight in a distant band can pull a mark far out, and the centre too.", "The shares of the highest filled and the lowest empty state are means over any states that are degenerate with them. Those within 0.3 eV can differ, since a flatter band nearby can outweigh that state.", "The rest of the states lies in shells that aren't named, such as most elements' outer s, or in no orbital, as between the atoms.", "These states are calculated without spin–orbit coupling, which would split Se 4p and Te 5p."], "caution": "The crystal's structure or ground state is in some doubt; see the notes after the results.", "structure": {"cell": {"a": 3.849, "b": 6.477, "c": 7.692, "alpha": 97.2, "beta": 102.47, "gamma": 90.5}, "sites": [["Ge", "1a", 0, 0, 0], ["Ge", "1a", 0.1528, 0.5751, 0.292], ["Te", "1a", 0.0392, 0.1877, 0.3216], ["Te", "1a", 0.4128, 0.1046, 0.8005], ["Se", "1a", 0.02, 0.6314, 0.9882], ["Se", "1a", 0.7349, 0.7234, 0.4626]], "relaxed_in": "r²SCAN+rVV10", "starting_structure": "a calculated one from the Alexandria database"}, "values": {"filled_shells": {"Ge 4s": {"electrons_per_atom": 1.4, "centre_eV": -9.8, "lower_mark_eV": -14.3, "upper_mark_eV": -6.3}, "Ge 4p": {"electrons_per_atom": 2.4, "centre_eV": null, "lower_mark_eV": null, "upper_mark_eV": -2.4}, "Te 5s": {"electrons_per_atom": 1.8, "centre_eV": -11.11, "lower_mark_eV": -12.7, "upper_mark_eV": -5.8}, "Te 5p": {"electrons_per_atom": 4.1, "centre_eV": -2.63, "lower_mark_eV": -6.1, "upper_mark_eV": -0.7}, "Se 4p": {"electrons_per_atom": 4.4, "centre_eV": -3.0, "lower_mark_eV": -6.4, "upper_mark_eV": -1.1}}, "shares_within_0.3_eV_of_the_valence_band_top_percent": {"Te 5p": 80, "Se 4p": 10, "Ge 4s": 4, "Ge 4p": 3, "Te 5s": 1, "the rest": 3}, "shares_within_0.3_eV_of_the_conduction_band_bottom_percent": {"Te 5p": 40, "Ge 4s": 24, "Se 4p": 19, "Ge 4p": 9, "Te 5s": 1, "the rest": 7}, "shares_of_the_highest_filled_state_percent": {"Te 5p": 87, "Se 4p": 7, "Ge 4s": 2, "Ge 4p": 2, "the rest": 2}, "shares_of_the_lowest_empty_state_percent": {"Te 5p": 50, "Ge 4s": 27, "Se 4p": 14, "Ge 4p": 3, "the rest": 6}}, "ground_state": {"method": "r²SCAN+rVV10", "program": "our DFT code", "energy_above_hull_meV_per_atom": 72, "magnetic_order": "none"}, "notes_on_the_results": {"notes": ["Part of Ge 4p lies far down, among the s bands, which pull its lower mark down to −12.8 eV, and can pull its centre too, which comes out at −5.37 eV, so neither is given as a value.", "The remaining notes are on the crystal's structure and ground state.", "In r²SCAN+rVV10, a gap as narrow as this crystal's is often half the real one, or less."]}, "run_times": {"this_property": ["Our DFT code, r²SCAN+rVV10 single point with density of states (6 atoms, 160 k-points, 1,080-point k-mesh for the density of states): 50 s on 16 vCPUs (AMD EPYC)."]}}